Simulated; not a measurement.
{"formula": "TlBr", "space_group": "Pm-3m", "property": "the elastic constants, and the bulk, shear and Young's moduli, in a hybrid", "method": {"name": "small strains in a hybrid, starting from the crystal as relaxed in B3LYP", "program": "dft", "run_in": "B3LYP", "as_run": ["The DFT code strained the relaxed crystal in B3LYP. Its stresses are corrected for a coarse k-mesh by runs of r²SCAN."], "in_general": "The crystal is strained slightly along each independent direction, in the hybrid that relaxed it and its own magnetic order. Each cell's atoms are relaxed on a coarse k-mesh, and r²SCAN's change of stress on a fine one corrects for that, except in a magnetic or correlated insulator, or where a strain nearly closes r²SCAN's gap. The moduli are Hill's means at 0 K. The DFT code relaxes the crystal and each strained cell's atoms, and gives the stresses. Our own scripts combine them and fit the constants."}, "notes": ["The DFT code strained the relaxed crystal in B3LYP. Its stresses are corrected for a coarse k-mesh by runs of r²SCAN."], "caution": "Some of these results are doubtful; see the notes after them.", "structure": {"cell": {"a": 4.143}, "sites": [["Tl", "1a", 0, 0, 0], ["Br", "1b", 0.5, 0.5, 0.5]], "relaxed_in": "B3LYP", "starting_structure": "a measured one from the Crystallography Open Database"}, "values": {"bulk_modulus_in_GPa": 17, "shear_modulus_in_GPa": 5, "Young's_modulus_in_GPa": 14}, "notes_on_the_results": {"notes": ["Elastic constants in GPa (atoms relaxed under strains of about 1%): C₁₁ = 34.0, C₁₂ = 9.2, C₄₄ = 2.5.", "A polycrystal, by Hill's mean: bulk modulus 17.5 GPa, shear modulus 5.1 GPa, Young's modulus 13.9 GPa, Poisson's ratio 0.37. The crystal is so anisotropic that the mean is only a rough guide, since Reuss's and Voigt's bounds put the shear modulus between 3.7 and 6.5 GPa.", "Held at the hybrid's lattice and not its own, and with its atoms relaxed, r²SCAN gives a bulk modulus of 13.6 GPa and a shear modulus of 5.4 GPa."]}, "run_times": {"this_calculation": ["r²SCAN relaxation in a fixed cell for the elastic constants, 3 runs (2 atoms, 256 k-points, 1 step): 3 to 5 s each on 4 vCPUs (Intel Xeon), summing to 13 s.", "B3LYP relaxation in a fixed cell for the elastic constants, 2 runs (2 atoms, 5×5×5 k-mesh, 1 step): 7 s each on 16 vCPUs (AMD EPYC).", "r²SCAN single point for the elastic constants, 4 runs (2 atoms): from 2 s (5×5×5 k-mesh) to 2 s (256 k-points) on 4 vCPUs (AMD EPYC), summing to 8 s.", "Together these used 5.1 vCPU-minutes."]}}